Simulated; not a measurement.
{"formula": "NiAu2F8", "space_group": "C2", "property": "altermagnetism and spin splitting", "method": {"name": "r²SCAN+U+rVV10 (U = 2.4 eV on Ni)", "program": "dft", "known_error": "Its classing of a given order agreed with a second analysis for all 137 antiferromagnets in our tests, so it is as sure as the calculated order and structure."}, "notes": ["In the calculated order, spins are opposed in all of the Ni–Ni pairs at 5.10 Å and in none at 5.32 Å. The real crystal's pattern can be another.", "The values leave out spin–orbit coupling.", "The remaining notes are on the crystal's structure and ground state.", "In our tests on five chlorides and bromides, the gap in r²SCAN with a U was up to 1.5 eV too narrow. We have tested no fluoride, whose gap may be several eV too narrow.", "With spin–orbit coupling a gap in r²SCAN+U+rVV10 is usually too narrow, so it needn't be nearer the real one than the gap without.", "r²SCAN+U+rVV10 can choose the wrong magnetic order, or give one to a crystal that really has none."], "structure": {"cell": {"a": 11.191, "b": 5.324, "c": 5.1, "beta": 92.6}, "sites": [["Ni", "2a", 0, 0, 0], ["Au", "4c", 0.1894, 0.4461, 0.7652], ["F", "4c", 0.0408, 0.2647, 0.7454], ["F", "4c", 0.0924, 0.7566, 0.7872], ["F", "4c", 0.1559, 0.1103, 0.2077], ["F", "4c", 0.221, 0.6434, 0.2714]], "relaxed_in": "r²SCAN+U+rVV10 (U = 2.4 eV on Ni)", "starting_structure": "a calculated one from the Alexandria database"}, "values": {"is_altermagnet": false, "largest_spin_moment_within_a_sphere_μB": 1.74}, "ground_state": {"method": "r²SCAN+U+rVV10", "program": "dft", "energy_above_hull_meV_per_atom": 48, "magnetic_order": "antiferromagnetic"}, "notes_on_the_results": {"notes": ["It isn't an altermagnet, since a translation takes one spin's atoms to the other's, which makes the two spins' bands the same at every k-point. None of the orders that were searched is one.", "The remaining notes are on the crystal's structure and ground state.", "The crystal lies 48 meV per atom above another structure of this formula, a measured one (COD 1510404) in space group P2_1/c."]}}